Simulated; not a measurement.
{"material": "amorphous Si₆₄Al₂₅P₁₁ oxide", "nominal_atomic_percent": {"Al": 8.53, "O": 65.87, "P": 3.75, "Si": 21.84}, "how_its_cells_were_made": "The learned potential PET-MAD-S 1.6 cooled 6 melts of about 98 atoms (starting temperature 4000 to 4400 K) at 88 to 96 K/ps, with its pressure corrected to DFT's, to 45% of their starting temperature, and then to 300 K in a few ps. VASP, in r²SCAN+rVV10 without spin, then relaxed each glass's atoms and volume at 0 K. Springs kept the hot anions from pairing. So fast a quench leaves more disorder than a real glass has, and the composition may really crystallise or unmix.", "cell": "Number 6 of 6. One cell's values scatter about the glass's.", "atoms_in_the_cell": {"Al": 8, "O": 64, "P": 4, "Si": 21}, "structure": {"method": "A learned potential's quench, last relaxed in r²SCAN+rVV10 by our DFT code.", "cubic_cell_side_angstrom": 11.267, "positions_angstrom": {"Al": [[7.09, 7.7, 8.14], [1.73, 9.38, 8.5], [11.22, 5.48, 6.88], [4.34, 6.46, 8.93], [0.74, 4.71, 1.14], [6.06, 4.53, 7.43], [1.82, 2.69, 10.29], [2.03, 10.91, 5.84]], "O": [[2.95, 1.55, 2.7], [0.76, 3.91, 6.43], [11.0, 6.02, 2.05], [3.35, 3.33, 9.78], [7.08, 4.23, 2.28], [7.82, 0.81, 8.51], [10.05, 8.25, 2.69], [9.23, 9.93, 8.64], [0.83, 6.81, 6.29], [0.54, 3.86, 10.72], [9.28, 7.28, 0.6], [10.91, 1.8, 3.97], [5.74, 10.69, 9.3], [4.93, 4.54, 6.15], [1.57, 9.35, 6.69], [0.22, 5.4, 8.54], [8.61, 6.25, 2.74], [1.15, 8.06, 9.39], [4.08, 3.85, 3.25], [5.3, 4.83, 9.02], [10.03, 10.69, 3.46], [2.6, 5.15, 5.3], [11.07, 3.38, 1.79], [7.17, 5.75, 0.12], [6.99, 6.16, 7.21], [8.3, 9.07, 4.58], [1.22, 0.83, 6.84], [4.65, 9.14, 11.22], [9.56, 5.22, 10.39], [2.21, 1.47, 0.12], [1.23, 10.96, 4.36], [4.92, 5.59, 1.52], [4.9, 1.64, 4.55], [10.84, 8.75, 5.12], [0.76, 4.18, 3.99], [8.58, 10.99, 6.4], [2.51, 2.68, 5.03], [7.46, 5.25, 4.79], [9.58, 5.58, 6.37], [4.38, 6.92, 4.78], [0.68, 0.42, 1.94], [7.06, 8.94, 6.95], [2.22, 8.22, 0.6], [0.86, 2.04, 8.95], [7.57, 3.8, 7.02], [9.34, 3.86, 3.72], [2.09, 8.22, 4.4], [0.78, 10.8, 8.93], [2.79, 6.22, 2.86], [5.47, 7.93, 9.03], [5.71, 2.19, 9.22], [0.7, 6.19, 11.05], [3.75, 6.54, 7.32], [3.4, 9.59, 8.88], [3.72, 10.91, 5.76], [4.02, 8.49, 2.55], [2.44, 4.38, 1.22], [3.21, 6.51, 10.18], [5.64, 3.59, 0.09], [8.14, 7.3, 9.45], [10.19, 0.92, 7.87], [6.3, 10.68, 5.05], [3.04, 10.6, 1.39], [5.62, 0.92, 7.03]], "P": [[0.5, 0.82, 8.17], [8.96, 11.17, 7.92], [1.66, 3.95, 5.23], [9.8, 6.9, 2.01]], "Si": [[8.49, 6.4, 10.7], [4.79, 9.39, 9.61], [3.5, 9.1, 1.12], [4.91, 3.42, 9.92], [6.17, 0.79, 8.53], [8.1, 4.82, 3.39], [10.78, 3.25, 3.32], [3.68, 2.4, 3.83], [1.86, 7.29, 10.59], [3.55, 4.98, 2.18], [8.07, 5.18, 6.31], [3.99, 5.81, 5.92], [1.01, 8.21, 5.6], [6.23, 4.79, 1.01], [9.79, 9.21, 4.0], [3.35, 7.52, 3.65], [2.21, 0.71, 1.5], [0.1, 0.33, 3.44], [5.11, 0.39, 5.58], [7.51, 9.87, 5.75], [11.14, 5.16, 10.02]]}}, "density": {"method": "The volume that VASP's r²SCAN+rVV10 gave after the learned potential's quench.", "known_error": "It was 4% from the measured density (root mean square) in 45 oxide glasses and dense films.", "g_per_cm3": 2.27}, "thermal_conductivity": {"method": "Calculated by the harmonic theory of Allen and Feldman, in r²SCAN+rVV10 without spin, by our plane-wave PAW DFT code. That relaxed the cell's atoms again at its volume, to 0.003 eV/Å, and found its force constants by perturbation theory, at 500 eV and Γ. They were interpolated to 4×4×4 wavevectors, with the long-ranged forces of the Born charges. A mode's diffusivity sums its couplings to the others by the heat flux, and we gave that sum's delta function a Gaussian's standard deviation of 1.6 meV, which is four spacings of the lower half of the modes. The modes have Bose–Einstein statistics, and the structure is frozen at every temperature. Anharmonicity, the long free paths of sound waves, any electrons' heat and a film's interfaces are left out.", "known_error": "It usually reads low, and it failed its check on films. For about 55 bulk oxide glasses at room temperature, it gave a median 0.8 of the measured value, and 0.65 to 1.1 for eight in ten. About a quarter of those were measured as diffusivities, which we multiplied by our own heat capacities. For 19 oxide and nitride films the median was 0.8 too, but that range was 0.5 to 1.6, and it predicted the changes between one laboratory's films no better than assuming none. In–Zn and In–Ga–Zn oxides read 0.45 to 0.75, and no oxide of Hf or Zr could be checked. Other temperatures are nearly unchecked, and the cold values can be much lower still, as Si₃N₄'s was at 100 K.", "at_300_k_w_per_m_k": 0.913, "along_x_y_and_z_at_300_k_w_per_m_k": [0.946, 0.84, 0.954], "by_temperature_w_per_m_k": {"100 K": 0.455, "150 K": 0.635, "200 K": 0.758, "250 K": 0.847, "300 K": 0.913, "400 K": 1.01, "500 K": 1.06, "600 K": 1.1}}, "dielectric_response": {"method": "Perturbation theory in r²SCAN+rVV10 by our DFT code, on a shifted 2×2×2 mesh, with the ions' part from the harmonic modes at Γ. One soft mode can dominate that part in a cell.", "known_error": "These weren't themselves checked against measurements. In 356 oxide cells both constants were a median 2% above those of a method in VASP, whose static constant erred by about 25% against measured oxides. That one was 1.6 to 1.8 times too high for five of nine films with much La or Zr, and only 0.4 to 0.6 of the four highest measured constants, those of Nb₂O₅, SrTa₂O₆, LaLuO₃ and a bismuth borate.", "electronic_dielectric_constant": 2.18, "static_dielectric_constant": 4.18, "mean_born_charges_e": {"Al": 2.71, "O": -1.61, "P": 3.5, "Si": 3.21}}, "run_times": ["r²SCAN+rVV10 relaxation, perturbation theory with a field and Allen–Feldman sums in our DFT code (97 atoms): 262 s on 16 vCPUs (AMD EPYC)."]}